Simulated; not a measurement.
{"formula": "C10H7N3O", "space_group": "P-1", "property": "electric field gradients and quadrupole couplings", "method": {"name": "r²SCAN+rVV10", "program": "dft", "known_error": "In our tests on 74 crystals, 83 quadrupole couplings of various elements lay typically 10% from the measured ones, and within 25% four times in five, though small ones can be far off."}, "notes": ["The gradients are for atoms at rest. Vzz is the tensor's principal value of largest size. A coupling is the size of eQVzz/h, for the isotope's tabulated quadrupole moment Q (Stone, IAEA, INDC(NDS)-0833, 2021). A site's number counts its element's sites in the structure's order.", "Our tests had no ²H, and no ¹⁴N in a molecule. Where water or a CH₃, NH₃ or NH₄ group turns, a measured coupling is an average, and can be far smaller.", "The remaining notes are on the crystal's structure and ground state.", "In a crystal of molecules, the gap in r²SCAN+rVV10 was typically 35 to 45% narrower than by G₀W₀ in our tests."], "caution": "Some of these results are doubtful; see the notes after them.", "values": {"sites": {"C1": {"Vzz_1e21_V_per_m2": 3.23, "asymmetry": 0.87}, "C2": {"Vzz_1e21_V_per_m2": 2.06, "asymmetry": 0.92}, "C3": {"Vzz_1e21_V_per_m2": -2.51, "asymmetry": 0.49}, "C4": {"Vzz_1e21_V_per_m2": 3.11, "asymmetry": 0.08}, "C5": {"Vzz_1e21_V_per_m2": 3.11, "asymmetry": 0.07}, "C6": {"Vzz_1e21_V_per_m2": 2.78, "asymmetry": 0.2}, "C7": {"Vzz_1e21_V_per_m2": -2.87, "asymmetry": 0.36}, "C8": {"Vzz_1e21_V_per_m2": -3.51, "asymmetry": 0.05}, "C9": {"Vzz_1e21_V_per_m2": 2.75, "asymmetry": 0.22}, "C10": {"Vzz_1e21_V_per_m2": 3.09, "asymmetry": 0.1}, "H1": {"Vzz_1e21_V_per_m2": 2.91, "asymmetry": 0.06, "isotope": "2H", "quadrupole_coupling_size_MHz": 0.201, "highest_NQR_line_MHz": 0.154}, "H2": {"Vzz_1e21_V_per_m2": 2.8, "asymmetry": 0.07, "isotope": "2H", "quadrupole_coupling_size_MHz": 0.194, "highest_NQR_line_MHz": 0.148}, "H3": {"Vzz_1e21_V_per_m2": 2.9, "asymmetry": 0.07, "isotope": "2H", "quadrupole_coupling_size_MHz": 0.2, "highest_NQR_line_MHz": 0.154}, "H4": {"Vzz_1e21_V_per_m2": 3.17, "asymmetry": 0.2, "isotope": "2H", "quadrupole_coupling_size_MHz": 0.219, "highest_NQR_line_MHz": 0.175}, "H5": {"Vzz_1e21_V_per_m2": 2.85, "asymmetry": 0.06, "isotope": "2H", "quadrupole_coupling_size_MHz": 0.197, "highest_NQR_line_MHz": 0.151}, "H6": {"Vzz_1e21_V_per_m2": 2.91, "asymmetry": 0.06, "isotope": "2H", "quadrupole_coupling_size_MHz": 0.201, "highest_NQR_line_MHz": 0.154}, "H7": {"Vzz_1e21_V_per_m2": 3.11, "asymmetry": 0.21, "isotope": "2H", "quadrupole_coupling_size_MHz": 0.215, "highest_NQR_line_MHz": 0.172}, "O": {"Vzz_1e21_V_per_m2": 14.2, "asymmetry": 0.3, "isotope": "17O", "quadrupole_coupling_size_MHz": 8.78, "highest_NQR_line_MHz": 2.59}, "N1": {"Vzz_1e21_V_per_m2": -7.5, "asymmetry": 0.19, "Vzz_axis": "at 47° to its shortest bond (to C)", "isotope": "14N", "quadrupole_coupling_size_MHz": 3.71, "highest_NQR_line_MHz": 2.96}, "N2": {"Vzz_1e21_V_per_m2": -6.92, "asymmetry": 0.7, "Vzz_axis": "towards a neighbouring C", "isotope": "14N", "quadrupole_coupling_size_MHz": 3.42, "highest_NQR_line_MHz": 3.16}, "N3": {"Vzz_1e21_V_per_m2": -7.82, "asymmetry": 0.41, "Vzz_axis": "at 88° to the line to its nearest atom, an H", "isotope": "14N", "quadrupole_coupling_size_MHz": 3.86, "highest_NQR_line_MHz": 3.29}}}, "structure": {"cell": {"a": 6.08, "b": 6.934, "c": 10.729, "alpha": 79.97, "beta": 76.6, "gamma": 67.52}, "sites": [["C", "2i", 0.0462, 0.2595, 0.454], ["C", "2i", 0.067, 0.2098, 0.5881], ["C", "2i", 0.0859, 0.3326, 0.2498], ["C", "2i", 0.1023, 0.1239, 0.8479], ["C", "2i", 0.1184, 0.8311, 0.1887], ["C", "2i", 0.1362, 0.7888, 0.318], ["C", "2i", 0.1509, 0.6607, 0.7056], ["C", "2i", 0.2004, 0.3607, 0.1233], ["C", "2i", 0.2892, 0.1633, 0.6254], ["C", "2i", 0.3051, 0.1202, 0.7548], ["H", "2i", 0.1168, 0.0953, 0.9486], ["H", "2i", 0.2788, 0.8228, 0.1164], ["H", "2i", 0.3086, 0.7486, 0.3468], ["H", "2i", 0.3356, 0.5574, 0.8534], ["H", "2i", 0.4468, 0.1611, 0.5526], ["H", "2i", 0.4768, 0.0824, 0.7841], ["H", "2i", 0.4875, 0.6515, 0.7089], ["O", "2i", 0.1757, 0.7075, 0.5766], ["N", "2i", 0.2035, 0.2834, 0.3544], ["N", "2i", 0.2984, 0.3821, 0.018], ["N", "2i", 0.3402, 0.6183, 0.7597]], "relaxed_in": "r²SCAN+rVV10", "starting_structure": "a measured one from the Crystallography Open Database"}, "ground_state": {"method": "r²SCAN+rVV10", "program": "dft", "energy_above_hull_meV_per_atom": 252, "magnetic_order": "none"}, "notes_on_the_results": {"notes": ["By Löwdin's projections, N1's p orbital along the axis of Vzz holds 1.56 electrons, and the two across it 1.17 each on average; N2's p orbital along the axis of Vzz holds 1.47 electrons, and the two across it 1.14 each on average; N3's p orbital along the axis of Vzz holds 1.65 electrons, and the two across it 1.29 each on average. These counts move charge from anions to cations, so they compare only between sites with like neighbours, and to about 0.03 electron. In our tests such counts followed large changes of a gradient, but not always those of about 10%.", "Where the asymmetry is near 1, Vzz's sign and axis say little.", "The remaining notes are on the crystal's structure and ground state.", "Its volume ends 5% smaller than in the measured structure from which it began. The calculation leaves out thermal and zero-point expansion."]}, "run_times": {"this_property": ["r²SCAN+rVV10 single point with electric field gradients (42 atoms, 108 k-points): 19 s on 16 vCPUs (AMD EPYC).", "r²SCAN+rVV10 single point (42 atoms, 108 k-points): 33 s on 16 vCPUs (AMD EPYC).", "Together these used 14 vCPU-minutes."]}}